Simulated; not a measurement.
{"formula": "Y2Ag3Au", "space_group": "P4mm", "property": "relaxed structure and formation energy", "method": {"name": "r²SCAN", "program": "dft", "known_error": "On alloys and other crystals with few anions or none in our tests, it missed measured formation enthalpies by 0.05 eV per atom and volumes by 1.5% on average. Its competing phases and elements may have used any of our builds. Put on one zero, their energies agreed within 0.13 meV per atom in nine of ten, but about one magnetic run in fifty ended in another state."}, "notes": ["A learned potential took the relaxation's first steps, and DFT finished it. No distortion of lower symmetry was looked for, except any that an order of spins or orbitals brings, so the crystal may be unstable against one.", "The values with spin–orbit coupling rest on a further run, with no atom moved. All the others leave it out.", "The hull is built from a list of measured and predicted phases of these elements, in the same method. Most of those were relaxed by a learned potential and then loosely by DFT, which in a few left the potential's cell as it was.", "In our tests the cohesive energies of 22 transition metals missed by 0.4 eV per atom on average, and a compound carries its elements' errors in proportion.", "The states at the Fermi level are averaged over about 0.1 eV.", "A label such as Y1 counts that element's sites, in the structure's order.", "The formation energy is relative to hcp Y (ferromagnetic in r²SCAN, unlike the real metal; the moments lower that metal by about 40 meV per Y atom), fcc Ag and fcc Au.", "Our list of phases has no other structure of this formula, so none was compared."], "structure": {"cell": {"a": 3.723, "c": 9.152}, "sites": [["Y", "1a", 0, 0, 0], ["Y", "1b", 0.5, 0.5, 0.4894], ["Ag", "1a", 0, 0, 0.326], ["Ag", "1a", 0, 0, 0.665], ["Ag", "1b", 0.5, 0.5, 0.819], ["Au", "1b", 0.5, 0.5, 0.156]], "relaxed_in": "r²SCAN", "before_relaxation": {"source": "a calculated one from the Open Quantum Materials Database", "space_group": "P4mm", "cell": {"a": 3.729, "c": 9.216}, "sites": [["Y", "1a", 0, 0, 0], ["Y", "1b", 0.5, 0.5, 0.4907], ["Ag", "1a", 0, 0, 0.3262], ["Ag", "1a", 0, 0, 0.6641], ["Ag", "1b", 0.5, 0.5, 0.8211], ["Au", "1b", 0.5, 0.5, 0.1573]]}}, "values": {"formation_energy_eV_per_atom": -0.484, "energy_above_hull_meV_per_atom": 10, "cohesive_energy_eV_per_atom": 3.86, "band_gap_eV": 0.0, "states_at_fermi_level_per_eV_per_atom": 0.36, "unenhanced_sommerfeld_coefficient_mJ_per_K2_per_mol_of_atoms": 0.85, "density_g_per_cm3": 9.14, "volume_Å3_per_atom": 21.14, "magnetic_order": "none", "formation_energy_with_spin_orbit_eV_per_atom": -0.49, "band_gap_with_spin_orbit_eV": 0.0, "states_at_fermi_level_with_spin_orbit_per_eV_per_atom": 0.36, "dimensions_of_bonding": 3, "is_polar": true, "nearest_neighbours_Å": {"Y–Ag": 2.98, "Ag–Ag": 2.99, "Y–Au": 2.99}, "neighbours": {"Y1": "6 Ag (1 at 2.98, 1 at 3.07 and 4 at 3.11 Å) and 4 Au at 2.99 Å", "Y2": "9 Ag (1 at 3.02, 4 at 3.03 and 4 at 3.08 Å) and 1 Au at 3.05 Å", "Ag1": "5 Y (1 at 2.98 and 4 at 3.03 Å), 4 Au at 3.06 Å and 1 Ag at 3.10 Å", "Ag2": "5 Ag (4 at 2.99 and 1 at 3.10 Å) and 5 Y (1 at 3.07 and 4 at 3.08 Å)", "Ag3": "4 Ag at 2.99 Å, 5 Y (1 at 3.02 and 4 at 3.11 Å) and 1 Au at 3.08 Å", "Au": "5 Y (4 at 2.99 and 1 at 3.05 Å) and 5 Ag (4 at 3.06 and 1 at 3.08 Å)"}, "shortest_distances_of_other_pairs_Å": {"Y–Y": 3.72, "Au–Au": 3.72}, "lowest_mixture_of_other_formulas": [{"formula": "Y14Ag51", "space_group": "P-6", "share_of_atoms": 0.471, "formation_energy_eV_per_atom": -0.239, "structure_is_from": "the Materials Project"}, {"formula": "YAu", "space_group": "Cmcm", "share_of_atoms": 0.333, "formation_energy_eV_per_atom": -0.957, "structure_is_from": "the Materials Project"}, {"formula": "YAg2", "space_group": "I4/mmm", "share_of_atoms": 0.196, "formation_energy_eV_per_atom": -0.315, "structure_is_from": "the Materials Project"}], "energy_above_that_mixture_meV_per_atom": 10}, "notes_on_the_results": {"notes": ["The relaxed crystal is itself among the listed phases, one from OQMD.", "No lower state came from starting with parallel spins."]}, "run_times": {"relaxation_and_ground_state": ["The learned potential PET-MAD, first guess at the structure, which DFT may not use (6 atoms): 9 s on 4 vCPUs (AMD EPYC).", "r²SCAN single point, 5 runs (6 atoms): from 9 s (72 k-points, spin-polarised) to 18 s (726 k-points) on 4 vCPUs (AMD EPYC), summing to 63 s.", "r²SCAN relaxation (6 atoms, 294 k-points, 4 steps): 17 s on 4 vCPUs (AMD EPYC).", "r²SCAN single point with band energies (6 atoms, 384 k-points, bands at 178 k-points): 18 s on 4 vCPUs (AMD EPYC).", "r²SCAN single point with density of states (6 atoms, 144 k-points, 1,152-point k-mesh for the density of states): 17 s on 4 vCPUs (AMD EPYC).", "r²SCAN+SOC single point with density of states (6 atoms, 144 k-points, 1,152-point k-mesh for the density of states): 19 s on 16 vCPUs (AMD EPYC).", "Together these used 13 vCPU-minutes."]}}